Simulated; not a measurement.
{"formula": "Sr(HF2)2", "space_group": "Fddd", "property": "effective masses", "method": {"name": "r²SCAN without spin–orbit coupling or phonons, as the bare bands' conductivity masses, averaged over each edge's carriers at 300 K", "program": "The DFT code and BoltzTraP2 26.3.1", "known_error": "We have no test on bands as narrow as its holes', whose masses depend strongly on the functional, and whose real carriers often hop as small polarons, while in our tests the electrons' masses of 12 semiconductors were 8% off HSE06's."}, "notes": ["A carrier's mass is the harmonic mean over directions.", "The distance to the next band is the least at one k-point, among the states within 0.1 eV of the edge.", "The remaining notes are on the crystal's structure and ground state.", "The gap of a halide in r²SCAN is typically 25 to 35% too narrow, by our tests."], "values": {"electron_mass_mₑ": 0.57, "electron_density_of_states_mass_mₑ": 0.57, "effective_density_of_conduction_states_at_300_K_per_cm3": 1.1e+19, "conduction_bottom_at": "Γ", "distance_to_the_next_conduction_band_eV": 2.03, "hole_mass_mₑ": 9.5, "hole_masses_by_direction_mₑ": {"along b": 5.3, "along a": 13, "along c": 20}, "hole_density_of_states_mass_mₑ": 8.6, "effective_density_of_valence_states_at_300_K_per_cm3": 6.3e+20, "valence_top_at": "Γ", "distance_to_the_next_valence_band_eV": 0.0}, "structure": {"origin_choice": 2, "cell": {"a": 5.701, "b": 10.721, "c": 11.278}, "sites": [["Sr", "8a", 0.125, 0.125, 0.125], ["H", "16g", 0.125, 0.125, 0.5022], ["F", "32h", 0.0299, 0.3083, 0.9964]], "relaxed_in": "r²SCAN", "starting_structure": "a calculated one, made by putting other elements into a structure from the Materials Project or the Crystallography Open Database and relaxing it with the learned potential PET-OMat"}, "ground_state": {"method": "r²SCAN", "program": "dft", "energy_above_hull_meV_per_atom": 0, "magnetic_order": "none"}, "run_times": {"this_property": ["r²SCAN single point with band energies (14 atoms, 4×4×4 k-mesh, bands at 69 k-points): 10 s on 4 vCPUs (AMD EPYC).", "r²SCAN single point with band energies, 4 runs (14 atoms, 4×4×4 k-mesh): from 5 s (bands at 116 k-points) to 9 s (bands at 320 k-points) on 16 vCPUs (AMD EPYC), summing to 29 s.", "BoltzTraP2, band interpolation and Boltzmann transport (14 atoms, 9 bands, 439 irreducible k-points): 8 s on 4 vCPUs (Intel Xeon).", "Together these used 8.9 vCPU-minutes."]}}